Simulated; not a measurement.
{"formula": "Ag2GeO3", "space_group": "P2_12_12_1", "property": "vacancy", "of": {"defect": "Ge vacancy", "ends_as": "Ag on Ge's site beside a vacancy of Ag", "charge": 0}, "method": {"name": "r²SCAN supercell, relaxed in a fixed cell", "program": "dft", "known_error": "In 25 pure metals the vacancy's energy was 0.3 eV from the measured one on average and up to 1.1 eV off, and five vacancies other than O's in compounds with a gap were 0.2 to 1.1 eV too low; no alloy or metallic compound was checked, and of magnetic compounds only two oxides, whose O vacancies were 0.3 and 0.9 eV too high."}, "notes": ["Those differ slightly, which adds to the error of any difference between the runs, and can by itself fail a check.", "It is in a supercell of 96 atoms that repeats every 11.6 Å.", "In the compound the chemical potential of Ge is at most its element's, and wherever it is lower, the vacancy costs less by as much.", "Only the neutral defect was calculated, though in a crystal with a gap a charged one may cost less.", "The remaining notes are on the crystal's structure and ground state.", "r²SCAN puts Cu's and Ag's filled d levels too high, so such a compound's gap is typically 0.8 to 1.5 eV too narrow, and can close."], "caution": "Some of these results are doubtful; see the notes after them.", "structure": {"cell": {"a": 4.655, "b": 6.985, "c": 10.569}, "sites": [["Ag", "4a", 0.0174, 0.1039, 0.2729], ["Ag", "4a", 0.0905, 0.1292, 0.6245], ["Ge", "4a", 0.019, 0.6319, 0.5646], ["O", "4a", 0.1516, 0.9154, 0.959], ["O", "4a", 0.1945, 0.6436, 0.7107], ["O", "4a", 0.2279, 0.3282, 0.9404]], "relaxed_in": "r²SCAN", "starting_structure": "a calculated one from the Materials Project"}, "values": {"formation_energy_with_its_atom_put_in_its_element_eV": 7.61, "the_same_with_no_atom_moved_eV": 10.25, "element_as": "Ge (space group Fd-3m)", "change_of_net_moment_muB": 3.8}, "ground_state": {"method": "r²SCAN", "program": "dft", "energy_above_hull_meV_per_atom": 15, "magnetic_order": "none"}, "notes_on_the_results": {"notes": ["Relaxing moves the nearest atoms: 4 O by 0.25 to 0.46 Å outwards. One Ag atom moves into the empty site and leaves its own, so the defect is an antisite beside a vacancy of Ag. The distances that shorten by 0.4 Å or more, to under 3.6 Å, are 1 Ag–O from 2.50 to 2.01 Å, 2 Ag–O from 3.65 to 2.20 Å, 1 Ag–Ag from 3.74 to 3.06 Å, 1 Ag–O from 5.02 to 2.28 Å, 1 Ag–Ge from 4.51 to 3.08 Å, 1 Ag–Ag from 5.89 to 3.48 Å and 7 more, which may include new bonds.", "The crystal's gap in r²SCAN is 0.43 eV, and the vacancy leaves 2.0 empty states in it, about 0.2 eV above the valence band.", "Many real oxides, nitrides and halides trap a hole on one or two anions beside a cation's vacancy, and a functional without exact exchange tends to spread it. So such a vacancy's empty levels may lie much deeper in the gap, and nothing here shows that it is a shallow acceptor.", "A learned potential (PET-OMat) gave DFT its first guess. It also pushed the atoms around this vacancy to look for other minima, and the lowest that it reached in that way led DFT to a higher form. Six further starting structures for DFT had a new bond or two between the vacancy's anions. Those gave no clearly lower form. Also relaxed: the same site from a pushed guess, 0.17 eV higher (its largest move is O's 1.25 Å, its shortest new contact is O–O at 1.28 Å and its highest filled level lies about 0.2 eV above the valence band); the same site from the undistorted crystal, 0.61 eV higher (its largest move is Ag's 0.98 Å and its shortest new contact is Ag–O at 2.07 Å); the same site from a starting structure with bonded anions, 1.20 eV higher (its largest move is O's 0.97 Å and its shortest new contact is O–O at 1.46 Å); the same site from a starting structure with bonded anions, 1.27 eV higher; the same site from a starting structure with bonded anions, 1.44 eV higher; the same site from a starting structure with bonded anions, 1.56 eV higher; the same site from a starting structure with bonded anions, 1.56 eV higher; the same site from a starting structure with bonded anions, 1.90 eV higher."]}, "run_times": {"this_property": ["The learned potential PET-OMat, relaxations of a supercell with a vacancy (95 atoms, 1 defect position): 2.8 min on 16 vCPUs (Intel Xeon).", "r²SCAN relaxation in a fixed cell, 18 runs (2×2×2 k-mesh): from 86 s (96 atoms, 6 steps) to 8.0 min (95 atoms, spin-polarised, 11 steps) on 16 vCPUs (AMD EPYC), summing to 67 min.", "r²SCAN single point, 30 runs (95 atoms, spin-polarised): from 81 s (2×2×2 k-mesh) to 7.4 min (32 k-points) on 16 vCPUs (AMD EPYC), summing to 65 min.", "r²SCAN single point (24 atoms, 32 k-points): 24 s on 4 vCPUs (AMD EPYC).", "r²SCAN single point, 4 runs (95 atoms, 2×2×2 k-mesh, spin-polarised): 6.2 to 12 min each on 16 vCPUs (AMD EPYC), summing to 36 min.", "Together these used 45 vCPU-hours.", "Its runs, timed or not, include those on the perfect crystal, but not any shared ones behind its element's energy."]}}